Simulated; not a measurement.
{"formula": "MgHg4Se5", "space_group": "I-4m2", "property": "Seebeck coefficient against doping and temperature", "of": {"carriers": "holes"}, "method": {"name": "Boltzmann equation at a constant relaxation time, on r²SCAN's bands with spin–orbit coupling and without rVV10", "program": "The DFT code and BoltzTraP2 26.3.1", "known_error": "In our tests on six undoped semimetals at 300 K, it had the wrong sign in four, and missed the measured coefficients by 9 to 177 μV/K. In later tests with the DFT code on ScAs and WSi₂, whose bands overlap by over 1 eV, it had the right signs, and missed their small coefficients by up to 7 μV/K. In our tests on 18 doped crystals with gaps under 1 eV in r²SCAN, it missed 76 measured coefficients by 24 μV/K in the median, and nine in ten by under 100. Our checks add no k-points between the lines that a note describes, so a value can occasionally be off by several times what they show, above all where many bands cross near an edge, as in a supercell."}, "notes": ["The undoped values hang on the gap, and the coefficient above all on the assumption that electrons and holes have the same relaxation time.", "Each mass is that of one parabolic band with as many holes and the same conductivity or Seebeck coefficient. Those are of the holes alone, and count the undoped crystal's own among them.", "The values without an axis are for grains of all orientations side by side.", "While one sign of carrier conducts, the coefficient depends on how the relaxation time changes with energy, and not on its length. The second set of values has scattering in proportion to the density of states, which in doped crystals missed measurements by more, nearly always falling short, and sometimes had the wrong sign.", "Doping only moves the Fermi level in the static crystal's bands, which is crude at 10²¹ per cm³. Phonon drag and polarons are left out, and whether the crystal can be so doped or so heated isn't calculated."], "caution": "Some of these results are doubtful; see the notes after them.", "values": {"net_doping_per_cm3": [1e+18, 1e+19, 1e+20, 1e+21], "seebeck_coefficient_microvolt_per_K": {"300 K": [-54, 158, 131, 43], "600 K": [-69, 6, 192, 88], "900 K": [-70, -39, 183, 125]}, "seebeck_coefficient_with_scattering_by_density_of_states_microvolt_per_K": {"300 K": [-70, -150, -97, 21], "600 K": [-38, -66, -166, 23], "900 K": [-31, -43, -116, -39]}, "seebeck_coefficient_by_axis_microvolt_per_K": {"a": {"300 K": [-49, 168, 141, 41], "600 K": [-58, 28, 201, 84], "900 K": [-57, -20, 198, 121]}, "c": {"300 K": [-75, 118, 73, 68], "600 K": [-105, -73, 123, 129], "900 K": [-108, -102, 85, 158]}}, "conductivity_over_relaxation_time_1e18_per_ohm_m_s": {"300 K": [0.44, 0.47, 2.8, 21], "600 K": [1.4, 1.1, 2.7, 21], "900 K": [2.6, 2.3, 3.0, 21]}, "conductivity_over_relaxation_time_by_axis_1e18_per_ohm_m_s": {"a": {"300 K": [0.52, 0.56, 3.6, 29], "600 K": [1.6, 1.3, 3.6, 29], "900 K": [2.9, 2.6, 3.9, 28]}, "c": {"300 K": [0.29, 0.29, 1.3, 5.3], "600 K": [1.0, 0.72, 0.97, 6.1], "900 K": [2.0, 1.6, 1.2, 6.7]}}, "undoped_seebeck_coefficient_microvolt_per_K": {"300 K": -76, "600 K": -75, "900 K": -73}, "undoped_seebeck_coefficient_with_scattering_by_density_of_states_microvolt_per_K": {"300 K": -52, "600 K": -34, "900 K": -30}, "undoped_seebeck_coefficient_by_axis_microvolt_per_K": {"a": {"300 K": -70, "600 K": -64, "900 K": -61}, "c": {"300 K": -94, "600 K": -106, "900 K": -108}}, "undoped_conductivity_over_relaxation_time_1e18_per_ohm_m_s": {"300 K": 0.53, "600 K": 1.5, "900 K": 2.7}, "undoped_conductivity_over_relaxation_time_by_axis_1e18_per_ohm_m_s": {"a": {"300 K": 0.62, "600 K": 1.6, "900 K": 3.0}, "c": {"300 K": 0.36, "600 K": 1.1, "900 K": 2.0}}, "undoped_carriers_of_each_sign_per_cm3": {"300 K": 9.2e+17, "600 K": 4e+18, "900 K": 1e+19}, "fermi_level_below_the_valence_band_top_eV": {"300 K": [-0.06, -0.01, 0.07, 0.28], "600 K": [-0.14, -0.09, 0.04, 0.26], "900 K": [-0.21, -0.17, -0.02, 0.24]}, "conductivity_mass_in_electron_masses": {"300 K": [0.8, 0.83, 0.99, 1.3], "600 K": [1.0, 1.0, 1.1, 1.3], "900 K": [1.2, 1.2, 1.2, 1.3]}, "seebeck_mass_in_electron_masses": {"300 K": [0.91, 0.95, 1.1, 1.4], "600 K": [1.1, 1.2, 1.2, 1.6], "900 K": [1.3, 1.3, 1.3, 1.6]}, "highest_power_factor_over_relaxation_time_1e10_W_per_m_K2_s": {"300 K": 4.9, "600 K": 17, "900 K": 33}, "doping_at_that_power_factor_per_cm3": {"300 K": 1e+20, "600 K": 1e+21, "900 K": 1e+21}, "seebeck_coefficient_at_that_power_factor_microvolt_per_K": {"300 K": 119, "600 K": 88, "900 K": 125}, "with_a_coefficient_of_at_least_100_microvolt_per_K": {"highest_power_factor_over_relaxation_time_1e10_W_per_m_K2_s": {"600 K": 16}, "doping_at_that_power_factor_per_cm3": {"600 K": 7e+20}, "seebeck_coefficient_at_that_power_factor_microvolt_per_K": {"600 K": 102}}, "gap_of_these_bands_eV": 0.0}, "structure": {"cell": {"a": 4.322, "c": 30.379}, "sites": [["Mg", "2a", 0, 0, 0], ["Hg", "4e", 0, 0, 0.199], ["Hg", "4e", 0, 0, 0.403], ["Se", "2c", 0, 0.5, 0.25], ["Se", "4f", 0, 0.5, 0.0457], ["Se", "4f", 0, 0.5, 0.6481]], "relaxed_in": "r²SCAN+rVV10", "starting_structure": "a calculated one, made by putting other elements into a structure from the Materials Project or the Crystallography Open Database and relaxing it with the learned potential PET-OMat"}, "ground_state": {"method": "r²SCAN+rVV10", "program": "dft", "energy_above_hull_meV_per_atom": 31, "magnetic_order": "none"}, "notes_on_the_results": {"notes": ["The undoped crystal's own electrons and holes change the coefficient by 10 μV/K or more up to 10¹⁹ per cm³ at 300 K, up to 10²⁰ at 600 K and up to 10²⁰ at 900 K, and the second set's often at heavier doping and lower temperature too. Those values, of which some even have their sign reversed, hang on the gap, and on giving electrons and holes the same relaxation time. r²SCAN can close a real gap. HSE06 gives these bands a gap of 0.32 eV.", "The bands have next to no gap or overlap, against a gap or overlap of under 0.05 eV without spin–orbit coupling. A narrow gap or an overlap can change much with the method, and these results with it.", "The sums count the calculated bands' states within 1.2 eV of the band edges, with BoltzTraP2's limit on the Fermi function's argument (fd._FD_XMAX) set to 60. For the second set, our script finds the mean squared velocity at each energy in bins of 0.005 meV, on up to eight randomly shifted k-meshes.", "BoltzTraP2 interpolated the bands from 345 k-points that symmetry leaves distinct, and misses further points near the edges by about 3 meV. The crystal's lattice planes lie up to 15.2 Å apart, so each k-point near a band edge was put on a line of 16 across the zone, at right angles to those planes. As a check, the sums were repeated with lines of half as many, and with a Fourier series that is smoother from one line to the next, and on a coarser mesh of the interpolated bands, each time with other random shifts. That changes the given tables of Seebeck coefficients and conductivities by 4% or less, with a coefficient's size taken as at least 86 μV/K and at most 500.", "If the real crystal has a gap, even HSE06 may leave it too narrow or closed, since the structure was relaxed without one, which can move the bonds that set it.", "The highest power factor is sought among the dopings of 10¹⁷ to 10²¹ per cm³ that give the coefficient the carriers' own sign, and leave the Fermi level within 0.5 eV of the gap. At 600 and 900 K it is still rising at one of those limits. At 600 K its coefficient is under 100 μV/K in size, so the carriers' own conduction of heat would leave a poor thermoelectric.", "The remaining notes are on the crystal's structure and ground state.", "The ground state's bands, in r²SCAN+rVV10, touch or overlap only slightly, and that functional can close a real gap."]}, "run_times": {"this_property": ["r²SCAN single point, 2 runs (10 atoms): 13 s (49 k-points) and 38 s (324 k-points) on 4 vCPUs (AMD EPYC).", "r²SCAN single point with band energies, 2 runs (10 atoms, 243 k-points): 18 s (bands at 91 k-points) and 26 s (bands at 292 k-points) on 16 vCPUs (AMD EPYC).", "r²SCAN single point with band energies (10 atoms, 243 k-points, bands at 3 k-points): 25 s on 4 vCPUs (AMD EPYC).", "r²SCAN+SOC single point with band energies, 5 runs (10 atoms, 200 k-points): from 37 s (bands at 15 k-points) to 4.2 min (bands at 231 k-points) on 16 vCPUs, summing to 7.5 min.", "BoltzTraP2, band interpolation and Boltzmann transport, 4 runs (10 atoms, 16 bands): from 18 s (211 irreducible k-points) to 27 s (345 irreducible k-points) on 4 vCPUs (AMD EPYC), summing to 89 s.", "Together these used 2.4 vCPU-hours."]}}